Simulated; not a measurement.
{"formula": "RbNa2PtF8", "space_group": "P2/m", "property": "magnetic ground state among collinear orders", "method": {"name": "r²SCAN", "program": "dft", "known_error": "On insulators without a U in our tests, it told rightly whether a magnet has a net moment or is an antiferromagnet in 124 of 135, missed measured ordered moments by 0.4 μB on average, and gave an order to 9 of 22 that really have none. Its competing phases and elements may have used any of our builds. Put on one zero, their energies agreed within 0.13 meV per atom in nine of ten, but about one magnetic run in fifty ended in another state."}, "notes": ["The moments are spins alone, and a site's is that within a sphere whose radius is about 0.4 of its atom's shortest bond.", "A label such as F1 counts that element's sites, in the structure's order.", "The values with spin–orbit coupling rest on a further run, with no atom moved and the spins started along c. All the others leave it out.", "The ground state's two gaps alone don't show whether spin–orbit coupling has inverted the bands.", "Where the moments lie on non-metals, the gap in r²SCAN can be far narrower than a hybrid functional's.", "With spin–orbit coupling a gap in r²SCAN is usually too narrow, unless the bands are inverted, so it needn't be nearer the real one than the gap without."], "caution": "Some of these results are doubtful; see the notes after them.", "values": {"magnetic_order": "antiferromagnetic", "kind_of_order_is_decided_in_this_method": true, "net_moment_μB_per_formula_unit": 0.0, "site_moments_μB": {"F1": [0.48, -0.48]}, "with_spin_orbit": {"sizes_of_spin_moments_μB": {"F": {"from": 0.0, "to": 0.47}}}, "without_it_on_the_same_k_points": {"sizes_of_spin_moments_μB": {"F": {"from": 0.0, "to": 0.48}}}, "list_of_orders": [{"order": "the ground state's order (spins opposed in all of the F1–F1 pairs at 3.04 Å, all at 4.96 Å and all at 7.71 Å)", "energy_meV_per_magnetic_atom": -3.2}, {"order": "spins opposed in all of the F1–F1 pairs at 3.04 Å, all at 4.96 Å and none at 7.71 Å", "energy_meV_per_magnetic_atom": -3.2}, {"order": "spins opposed in all of the F1–F1 pairs at 3.04 Å, none at 4.96 Å and all at 7.71 Å", "energy_meV_per_magnetic_atom": -3.2}, {"order": "spins opposed in all of the F1–F1 pairs at 3.04 Å, none at 4.96 Å and none at 7.71 Å", "energy_meV_per_magnetic_atom": -3.2}, {"order": "parallel spins", "energy_meV_per_magnetic_atom": 0}]}, "structure": {"cell": {"a": 4.979, "b": 7.709, "c": 4.962, "beta": 91.18}, "sites": [["Rb", "1a", 0, 0, 0], ["Na", "2l", 0.5, 0.2814, 0.5], ["Pt", "1b", 0, 0.5, 0], ["F", "2m", 0.3048, 0, 0.4826], ["F", "2n", 0.2438, 0.5, 0.3116], ["F", "4o", 0.216, 0.3164, 0.8452]], "relaxed_in": "r²SCAN", "starting_structure": "a calculated one from the Alexandria database"}, "ground_state": {"method": "r²SCAN", "program": "dft", "energy_above_hull_meV_per_atom": 40}, "notes_on_the_results": {"notes": ["By their coarse meshes of k-points, the list's energies can be several meV off.", "Spins are parallel out to 1.95 Å, and opposed in all of the F1–F1 pairs at 3.04 Å. The spins form (111) layers 1.4 to 1.8 Å apart, two up and two down.", "This is the lowest state found from 17 collinear starts. The list's distances and energies, per magnetic atom, are from rougher runs with fewer k-points, on the structure relaxed from parallel spins. With the full k-points, and relaxed only where that promised a gain, this state lies 3.2 meV per magnetic atom below parallel spins. Relaxing this order promised next to no gain, so its structure is the one to which the parallel start relaxed. The list leaves out further states, from 0.0 up. The atoms that count as magnetic here are 1/4 of the F."]}}